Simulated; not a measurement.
{"formula": "LiFeV(P2O7)2", "space_group": "P1", "property": "magnetic ordering temperature, exchange couplings and magnons", "method": {"name": "r²SCAN+U (U = 2.5 eV on Fe and 1 eV on V) fit to collinear orders' energies, with a classical Monte Carlo", "program": "The DFT code and UppASD 6.0.2", "known_error": "On oxides and fluorides with a U it was mostly too low, and came within a quarter of the measured ordering temperature for 7 of 9 in our first test but only 1 of 11 in a second, where it gave 0.1 to 2 times the measured one, and it was far too high for a ferromagnetic iodide."}, "notes": ["These values belong to the calculated collinear order, which may well not be the real one, and another order would have others.", "The couplings are from the energies of collinear orders, with the relaxed crystal held. 27 runs were made, in cells of up to 42 atoms. The k-meshes have 20 to 48 points.", "The model leaves out anisotropy, which can hold a collinear order against a small gain.", "The Curie–Weiss temperature is much rougher than an ordering temperature, and can have the wrong sign where couplings compete.", "A coupling's neighbours are the number of such pairs that an atom of its first site has, on average.", "With a U the couplings and magnons may still be too strong. Classical spins order too low, which can hide that in the temperature.", "The remaining notes are on the crystal's structure and ground state.", "In our tests on oxides, the gap in r²SCAN with a U missed measured ones by 0.5 eV on average, and was about as often too wide as too narrow.", "r²SCAN+U can choose the wrong magnetic order, or give one to a crystal that really has none."], "caution": "Some of these results are doubtful; see the notes after them.", "values": {"curie_temperature_K": null, "mean_field_temperature_K": null, "curie_weiss_temperature_K": -2.4, "model_keeps_the_order": false, "magnon_bandwidth_meV": null, "mean_spins_with_what_they_induce_μB": {"Fe": 5.0, "V": 1.0}, "chief_couplings": [{"pair": "Fe–Fe", "distance_Å": 4.82, "neighbours": 2, "J_meV": -0.72}, {"pair": "Fe–Fe", "distance_Å": 7.15, "neighbours": 2, "J_meV": -0.02}, {"pair": "V–V", "distance_Å": 4.82, "neighbours": 2, "J_meV": 0.2}, {"pair": "V–V", "distance_Å": 6.93, "neighbours": 2, "J_meV": 0.1}, {"pair": "Fe–V", "distance_Å": 5.1, "neighbours": 1, "J_meV": -0.34}, {"pair": "Fe–V", "distance_Å": 5.17, "neighbours": 1, "J_meV": -0.08}, {"pair": "Fe–V", "distance_Å": 5.53, "neighbours": 1, "J_meV": 0.38}, {"pair": "Fe–V", "distance_Å": 5.72, "neighbours": 1, "J_meV": 0.11}, {"pair": "Fe–V", "distance_Å": 6.18, "neighbours": 1, "J_meV": 0.89}, {"pair": "Fe–V", "distance_Å": 6.22, "neighbours": 1, "J_meV": 0.74}, {"pair": "Fe–V", "distance_Å": 6.31, "neighbours": 1, "J_meV": 0.42}, {"pair": "Fe–V", "distance_Å": 6.31, "neighbours": 1, "J_meV": -0.05}]}, "structure": {"cell": {"a": 4.823, "b": 6.932, "c": 8.025, "alpha": 90.17, "beta": 90.77, "gamma": 107.61}, "sites": [["Li", "1a", -0.0001, -0.0012, 0.0005], ["Fe", "1a", 0.049, 0.0563, 0.3695], ["V", "1a", 0.622, 0.6001, 0.8591], ["P", "1a", 0.0682, 0.4218, 0.083], ["P", "1a", 0.2332, 0.847, 0.6817], ["P", "1a", 0.4392, 0.811, 0.1863], ["P", "1a", 0.6234, 0.2375, 0.5898], ["O", "1a", 0.1138, 0.836, 0.5081], ["O", "1a", 0.229, 0.935, 0.176], ["O", "1a", 0.2521, 0.5789, 0.2168], ["O", "1a", 0.2599, 0.413, 0.9341], ["O", "1a", 0.4239, 0.7068, 0.7039], ["O", "1a", 0.4342, 0.2384, 0.439], ["O", "1a", 0.4384, 0.0704, 0.7213], ["O", "1a", 0.587, 0.8115, 0.0169], ["O", "1a", 0.6572, 0.8662, 0.326], ["O", "1a", 0.701, 0.4322, 0.6928], ["O", "1a", 0.8131, 0.4952, 0.0275], ["O", "1a", 0.8957, 0.1831, 0.5516], ["O", "1a", 0.9686, 0.2189, 0.1669], ["O", "1a", 1.0032, 0.8109, 0.8172]], "relaxed_in": "r²SCAN+U (U = 2.5 eV on Fe and 1 eV on V)", "starting_structure": "a calculated one from the Materials Project"}, "ground_state": {"method": "r²SCAN+U", "program": "dft", "energy_above_hull_meV_per_atom": 8, "magnetic_order": "ferromagnetic", "kind_of_order_is_decided_in_this_method": false}, "notes_on_the_results": {"notes": ["They are fitted to E = −Σ J e·e over pairs of unit vectors, so a positive J favours parallel spins. There are 16 couplings, out to 8.0 Å, which take in those of longer bonds. Of the couplings, 4 are too small to tell from none, and taken as none. The fit has no separate term for 2 bonds within that reach, the shortest at 7.76 Å, so their couplings are either missing or taken in by others. The fit misses the energies by 0.01 meV per spin, where those energies span 2.4 meV per spin. One of the orders lies 0.36 meV per spin below the calculated order.", "All of one atom's couplings add up to: Fe +0.58, V +2.64 meV.", "Cooled in UppASD, the model ends in a spiral with a period of about 8.3 Å, 0.38 meV per spin below this order. That gain is 32.2% of the cooled state's energy. In that state the Fe–Fe pairs at 4.82 Å that are parallel in this order have a mean cosine of −0.85, and the Fe–V pairs at 5.10 Å that are parallel in this order have a mean cosine of −0.90.", "In a classical Monte Carlo (UppASD) the cooled state orders at 4.4 K, against 10.0 K in mean field. Since that state isn't the collinear order that was calculated, neither of its temperatures is given as a value.", "With the same couplings, quantum spins that all had one S would have mean-field and Curie–Weiss temperatures (S + 1)/S times as large as these classical ones. But the model's moments differ in size, and if the real spins do too, no such factor holds.", "The remaining notes are on the crystal's structure and ground state.", "The magnetic order is undecided, since the lowest states are too close to rank with confidence.", "The gap depends on the order: in r²SCAN+U and on the same k-points, another state, with opposed spins and no net moment, has a gap that is 0.18 eV wider."]}, "run_times": {"this_property": ["r²SCAN+U single point, 27 runs (spin-polarised): from 17 s (42 atoms, 24 k-points) to 88 s (42 atoms, 36 k-points) on 16 vCPUs, summing to 18 min.", "UppASD, classical Heisenberg Monte Carlo temperature scan with the model's ground state (2 spins and 12 couplings per cell, supercells of some thousands of spins): 46 s on 16 vCPUs (AMD EPYC).", "Together these used 5.1 vCPU-hours."]}}